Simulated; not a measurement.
{"formula": "TeSe", "space_group": "Fddd", "property": "refractive index and optical absorption", "method": {"name": "r²SCAN+rVV10 by independent particles, moved to HSE06's gap, without excitons, local fields, phonons or spin–orbit coupling", "program": "dft", "known_error": "In our tests on 54 crystals with direct gaps over 1.2 eV, it missed the refractive index measured below the gap by 3% on average, while Abbe numbers were about a quarter too high, and absorption near the edge was often only half the measured."}, "notes": ["Local fields would lower the index and the absorption most for light polarised perpendicular to its chains. If p, d or f levels of Te form a band edge, spin–orbit coupling mixes them, which can brighten a weak or forbidden transition, though not one that parity forbids, and can shrink the spread between polarisations.", "The onsets share the error of HSE06's gap. In our tests on 150 semiconductors to which it gave 1 to 4 eV, HSE06 missed the measured gap by 0.3 eV on average, and was up to about 1 eV too narrow in ionic ones.", "The remaining notes are on the crystal's structure and ground state.", "Without spin–orbit coupling, a narrow gap in r²SCAN+rVV10 of a compound of Sb, Te, Hg or Tl can be too wide as well as too narrow."], "caution": "The crystal's structure or ground state is in some doubt; see the notes after the results.", "values": {"refractive_index_at_long_wavelengths": 2.67, "electronic_permittivity": 7.12, "refractive_index_at_589_nm": 3.06, "refractive_index_at_589_nm_by_polarisation": {"along a": 2.87, "along b": 3.49, "along c": 2.78}, "birefringence_at_long_wavelengths": 0.582, "birefringence_at_589_nm": 0.706, "abbe_number": null, "onset_of_direct_absorption_at_1_per_μm_eV": 1.33, "onset_above_band_gap_eV": 0.22, "onset_of_direct_absorption_at_10_per_μm_eV": 2.02, "direct_absorption_at_589_nm_per_μm": 12, "efficiency_of_an_ideal_solar_cell_0.5_μm_thick_by_direct_absorption_percent": 26.1}, "measured": ["Measured on SeTe (phase not stated): refractive index 2.8 (film, at 550 nm)."], "structure": {"origin_choice": 2, "cell": {"a": 4.807, "b": 13.389, "c": 20.463}, "sites": [["Te", "16f", 0.125, 0.2556, 0.125], ["Se", "16g", 0.125, 0.125, 0.2989]], "relaxed_in": "r²SCAN+rVV10", "starting_structure": "a calculated one from the Alexandria database"}, "ground_state": {"method": "r²SCAN+rVV10", "program": "dft", "energy_above_hull_meV_per_atom": 185, "magnetic_order": "none"}, "notes_on_the_results": {"notes": ["Every transition is moved up by 0.53 eV, which makes the least direct gap 1.29 eV, as in HSE06. The band gap in HSE06 is 1.11 eV, and without phonons nothing is absorbed between the two.", "The transition across r²SCAN+rVV10's least direct gap, at Γ, is weak: its Kane energy 2|p|²/m is 0.39 eV, as a mean over polarisations (0.00 along a, 1.2 along b and 0.00 along c). The first transition at that point whose mean Kane energy is 1 eV or more lies 1.41 eV higher.", "Some polarisation reaches 1 per μm at 1.30 eV, and at 1.66 eV all of them do, a spread of 0.37 eV. By axis, it is first reached at 1.66 eV along a, 1.30 eV along b and 1.39 eV along c.", "Up to 8 eV, the mean ε₂, smoothed by 0.1 eV, has peaks of 9.2 at 3.5 eV, 5.1 at 4.6 eV and 6.5 at 6.7 eV.", "Light of 589 nm lies above the direct gap, so the index there is the real part of a complex one, which we haven't tested and which can change fast with the wavelength. The mean index doesn't rise from 656 nm to 486, where it is 3.02 and 2.98, so it has no Abbe number.", "Sunlight (AM1.5G) offers 44.0 mA/cm² above the band gap of 1.11 eV, of which a film 500 nm thick on a mirror, with no reflection at its front, absorbs 34.9 by direct transitions. With only the radiative loss of a perfect absorber with that gap, a film's efficiency would be 26.1%.", "The remaining notes are on the crystal's structure and ground state.", "The crystal's relaxation moved far from the starting structure.", "Another structure of this formula, one from the Materials Project in space group P1, lies 184 meV per atom below the crystal."]}, "run_times": {"this_property": ["HSE06 single point with band energies (8 atoms, 81 k-points, bands at 8 k-points): 26 s on 16 vCPUs (AMD EPYC).", "r²SCAN+rVV10 single point with independent-particle optics (8 atoms, 160 k-points, 80-point k-mesh for the optics, 119 bands, k·p interpolation between the k-points): 73 s on 4 vCPUs (Intel Xeon).", "r²SCAN+rVV10 single point with independent-particle optics (8 atoms, 160 k-points, 1 k-point for the optics, 15 empty bands): 44 s on 4 vCPUs (Intel Xeon).", "Together these used 15 vCPU-minutes."]}}